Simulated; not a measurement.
{"formula": "AgSc(SeO4)2", "space_group": "R-3", "property": "relaxed structure and formation energy", "method": {"name": "r²SCAN", "program": "dft", "known_error": "On oxides and halides in our tests, it missed measured formation enthalpies by 0.07 eV per atom and volumes by 1% on average. Its competing phases and elements may have used any of our builds. Put on one zero, their energies agreed within 0.13 meV per atom in nine of ten, but about one magnetic run in fifty ended in another state."}, "notes": ["A learned potential took the relaxation's first steps, and DFT finished it. No distortion of lower symmetry was looked for, except any that an order of spins or orbitals brings, so the crystal may be unstable against one.", "The hull is built from a list of measured and predicted phases of these elements, in the same method. Most of those were relaxed by a learned potential and then loosely by DFT, which in a few left the potential's cell as it was.", "In our tests the cohesive energies of 22 transition metals missed by 0.4 eV per atom on average, and a compound carries its elements' errors in proportion.", "A label such as O1 counts that element's sites, in the structure's order.", "Our list of phases has no other structure of this formula, so none was compared.", "r²SCAN puts Cu's and Ag's filled d levels too high, so such a compound's gap is typically 0.8 to 1.5 eV too narrow, and can close."], "structure": {"cell": {"a": 5.018, "c": 21.956}, "sites": [["Ag", "3a", 0, 0, 0], ["Sc", "3b", 0, 0, 0.5], ["Se", "6c", 0, 0, 0.2497], ["O", "6c", 0, 0, 0.3233], ["O", "18f", 0.0179, 0.3642, 0.8902]], "relaxed_in": "r²SCAN", "before_relaxation": {"source": "a calculated one from the Alexandria database", "space_group": "R-3", "cell": {"a": 5.104, "c": 23.262}, "sites": [["Ag", "3a", 0, 0, 0], ["Sc", "3b", 0, 0, 0.5], ["Se", "6c", 0, 0, 0.246], ["O", "6c", 0, 0, 0.3169], ["O", "18f", 0.0143, 0.3677, 0.8879]]}}, "values": {"formation_energy_eV_per_atom": -1.286, "energy_above_hull_meV_per_atom": 43, "cohesive_energy_eV_per_atom": 4.18, "band_gap_eV": 3.3, "gap_is_direct": false, "least_direct_gap_eV": 3.41, "density_g_per_cm3": 4.57, "volume_Å3_per_atom": 13.3, "magnetic_order": "none", "dimensions_of_bonding": 3, "is_polar": false, "nearest_neighbours_Å": {"Se–O": 1.62, "Sc–O": 2.1, "Ag–O": 2.91}, "neighbours": {"Ag": "12 O (6 at 2.91 and 6 at 3.00 Å) [AgO₁₂ cuboctahedron]", "Sc": "6 O at 2.10 Å [ScO₆ octahedron]", "Se": "4 O (1 at 1.62 and 3 at 1.65 Å) [SeO₄ tetrahedron]", "O1": "1 Se at 1.62 Å and 3 Ag at 2.91 Å", "O2": "1 Se at 1.65 Å, 1 Sc at 2.10 Å (Se–O–Sc 131°) and 1 Ag at 3.00 Å"}, "lowest_mixture_of_other_formulas": [{"formula": "Sc2(SeO4)3", "space_group": "P2_1/c", "share_of_atoms": 0.708, "formation_energy_eV_per_atom": -1.654, "structure_is_from": "the Materials Project"}, {"formula": "Ag2SeO4", "space_group": "Fddd", "share_of_atoms": 0.292, "formation_energy_eV_per_atom": -0.54, "structure_is_from": "the Materials Project"}], "energy_above_that_mixture_meV_per_atom": 43}, "notes_on_the_results": {"notes": ["Through its 12 O, Ag shares edges with 6 Ag and 6 Se, and corners with 6 Sc. Through its 6 O, Sc shares corners with 6 Ag and 6 Se. Through its 4 O, Se shares edges with 3 Ag, and corners with 3 Sc.", "The formation energy is relative to fcc Ag, hcp Sc (ferromagnetic in r²SCAN, unlike the real metal; the moments lower that metal by about 40 meV per Sc atom), trigonal Se and O₂ molecules.", "No moments survive from a start with parallel spins.", "The band gap is indirect, from the zone-boundary point k = (0.5, 0, 0.5) to Γ. The least direct gap lies at Γ. Here k is in the reciprocal axes of the conventional cell."]}, "run_times": {"relaxation_and_ground_state": ["The learned potential PET-MAD, first guess at the structure, which DFT may not use (12 atoms): 16 s on 4 vCPUs (AMD EPYC).", "r²SCAN single point (12 atoms, 64 k-points, spin-polarised): 14 s on 4 vCPUs (Intel Xeon).", "r²SCAN relaxation (12 atoms, 64 k-points, 8 steps): 18 s on 4 vCPUs (Intel Xeon).", "r²SCAN relaxation (12 atoms, 256 k-points, 2 steps): 5 s on 16 vCPUs (AMD EPYC).", "r²SCAN single point with band energies, 2 runs (12 atoms, 81 k-points): 11 s (bands at 25 k-points) and 17 s (bands at 68 k-points) on 4 vCPUs (Intel Xeon).", "Together these used 6.4 vCPU-minutes."]}}